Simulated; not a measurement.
{"formula": "Mg3NiO4", "space_group": "Pm-3m", "property": "surface energy and band edges", "of": {"face": "(3 1 0)", "terminations": ["half a plane of Mg2O2, with MgO (out of MgNiO2) at 0.66 Å and Mg2O2 at 1.33 Å beneath it as cut", "NiO (out of MgNiO2), with half a plane of Mg2O2 at 0.66 Å and MgNiO2 at 1.33 Å beneath it as cut"]}, "method": {"name": "r²SCAN+U (U = 2.4 eV on Ni) on a slab, with HSE06 for the band edges that are marked so", "program": "dft", "known_error": "Magnets with a gap are untested, and on ten faces of other crystals ionisation energies were on average 0.8 eV too low in r²SCAN and 0.4 eV off in HSE06, and up to 1.7 and 1.1 too low. No slab in those tests had a U."}, "notes": ["The slab was started in the crystal's magnetic order, and no other was tried at the face.", "The band edges are the crystal's own, and leave out the face's states in the gap, which either side may hold.", "The moments are sizes, for each element's outermost atoms, however deep those lie. Each is within a sphere whose radius is about 0.4 of its atom's shortest bond, so a change in that bond at the face changes the value by that alone.", "The cut isn't flat, but goes round some atoms.", "The cut breaks 21.5 Mg–O (2.10 Å) and 7.2 Ni–O (2.10 Å) bonds per nm², for the two new faces together.", "The slab's two sides differ, so its energy and stress are their means, and any pair of numbers is in the order of the terminations.", "With a U, the d or f electrons at a face may have several states, and no other was sought.", "The slab is bare and stoichiometric. A learned potential (PET-OMat) chose its cut and starting positions, from which r²SCAN+U relaxed it, with its middle held. A reconstruction may have been missed.", "The remaining notes are on the crystal's structure and ground state.", "In our tests on oxides of divalent Mn or Ni, the gap in r²SCAN with a U was mostly too narrow, by up to 1.8 eV.", "r²SCAN+U can choose the wrong magnetic order, or give one to a crystal that really has none."], "caution": "Some of these results are doubtful; see the notes after them.", "structure": {"cell": {"a": 4.201}, "sites": [["Mg", "3c", 0, 0.5, 0.5], ["Ni", "1a", 0, 0, 0], ["O", "1b", 0.5, 0.5, 0.5], ["O", "3d", 0.5, 0, 0]], "relaxed_in": "r²SCAN+U (U = 2.4 eV on Ni)", "starting_structure": "a calculated one from the Materials Project", "slab": {"atoms": 192, "thickness_A": 15.9, "surface_cell": {"a": 8.4, "b": 13.28, "gamma": 90.0}}}, "values": {"mean_surface_energy_J_per_m2": 1.67, "ionisation_energy_eV": [5.18, 5.68], "electron_affinity_eV": [1.27, 1.78], "ionisation_energy_hse06_eV": [5.74, 6.19], "electron_affinity_hse06_eV": [0.66, 1.11], "filled_surface_states_above_valence_top_eV": 0.45, "empty_surface_states_below_conduction_bottom_eV": 0.76, "mean_tensile_surface_stress_averaged_over_directions_N_per_m": 2.2, "outer_atoms_move_out_from_slab_middle_A": [{"O": 0.06, "Mg": -0.04}, {"O": 0.02, "Ni": -0.04}], "moment_within_spheres_of_topmost_atoms_μB": [{"Ni": 1.64}, {"Ni": 1.59}], "their_moment_within_spheres_in_the_crystal_μB": [{"Ni": 1.65}, {"Ni": 1.65}]}, "ground_state": {"method": "r²SCAN+U", "program": "dft", "energy_above_hull_meV_per_atom": 0, "magnetic_order": "antiferromagnetic"}, "notes_on_the_results": {"notes": ["The crystal itself has a stress across the face that comes to 0.6 N/m, so the surface stress may be off by about as much.", "Another cut of this face gives 1.62 J/m², as the mean of its two sides."]}, "run_times": {"this_property": ["The learned potential PET-OMat, first guess at the structure, which DFT may not use (16 atoms): 7 s on 4 vCPUs (Intel Xeon).", "The learned potential PET-OMat, screening and relaxations of candidate slabs, 4 runs: from 9 s (at most 96 atoms) to 57 s (at most 200 atoms, 2 faces) on 16 vCPUs, summing to 2.5 min.", "r²SCAN+U single point, 11 runs (spin-polarised): from 21 s (16 atoms, 114 k-points) to 5.3 min (192 atoms, 6 k-points, cell with vacuum) on 16 vCPUs (AMD EPYC), summing to 27 min.", "r²SCAN+U single point, 3 runs (spin-polarised): from 14 s (16 atoms, 96 k-points) to 65 s (48 atoms, 16 k-points, cell with vacuum) on 4 vCPUs (Intel Xeon), summing to 2.0 min.", "r²SCAN+U relaxation in a fixed cell, 6 runs (spin-polarised, cell with vacuum): from 11 s (48 atoms, 9 k-points, 4 steps) to 4.9 min (192 atoms, 4 k-points, 4 steps) on 16 vCPUs (AMD EPYC), summing to 13 min.", "r²SCAN+U single point with band energies, 3 runs (spin-polarised, cell with vacuum): from 54 s (80 atoms, 16 k-points, bands at 17 k-points) to 13 min (192 atoms, 6 k-points, bands at 14 k-points) on 16 vCPUs (AMD EPYC), summing to 27 min.", "r²SCAN+U single point with band energies (16 atoms, 4×4×4 k-mesh, bands at 1 k-point, spin-polarised): 8 s on 4 vCPUs (Intel Xeon).", "HSE06 single point with band energies (16 atoms, 4×4×4 k-mesh, bands at 1 k-point, spin-polarised): 23 s on 16 vCPUs (AMD EPYC).", "HSE06 single point (48 atoms, 9 k-points, spin-polarised, cell with vacuum): 24 min on 16 vCPUs (AMD EPYC).", "HSE06 single point, 2 runs (128 atoms, 2 k-points, spin-polarised, cell with vacuum): 2.8 to 3.6 h each on 32 vCPUs (Intel Xeon).", "Together these used 229 vCPU-hours.", "These runs were for 3 cuts of its faces together."]}}